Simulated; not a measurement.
{"formula": "CdAl2S4", "space_group": "I-4", "property": "relaxed structure and formation energy", "method": {"name": "r²SCAN", "program": "dft", "known_error": "On compounds other than oxides and halides in our tests, it missed measured formation enthalpies by 0.06 eV per atom and volumes by 1.6% on average. Its competing phases and elements may have used one too. Put on one zero, their energies agreed within 0.13 meV per atom in nine of ten, but about one magnetic run in fifty ended in another state."}, "notes": ["The hull is built from a list of measured and predicted phases of these elements, in the same method. Most of those were relaxed by a learned potential and then loosely by DFT, which in a few left the potential's cell as it was.", "A label such as Al1 counts that element's sites, in the structure's order.", "The formation energy is relative to hcp Cd, fcc Al and orthorhombic S₈.", "The gap in r²SCAN is typically 20 to 30% too narrow, by our tests."], "values": {"formation_energy_eV_per_atom": -1.161, "energy_above_hull_meV_per_atom": 0, "cohesive_energy_eV_per_atom": 4.03, "band_gap_eV": 3.36, "gap_is_direct": false, "least_direct_gap_eV": 3.45, "density_g_per_cm3": 3.07, "volume_Å3_per_atom": 22.74, "magnetic_order": "none", "dimensions_of_bonding": 3, "is_polar": false, "nearest_neighbours_Å": {"Al–S": 2.26, "Cd–S": 2.55}, "neighbours": {"Cd": "4 S at 2.55 Å [CdS₄ tetrahedron, angles 107 to 115°]", "Al1": "4 S at 2.26 Å [AlS₄ tetrahedron]", "Al2": "4 S at 2.26 Å [AlS₄ tetrahedron, angles 106 to 117°]", "S": "2 Al at 2.26 Å (114° apart) and 1 Cd at 2.55 Å"}, "shortest_distances_of_other_pairs_Å": {"Cd–Al": 3.78, "Al–Al": 3.78}, "lowest_mixture_of_other_formulas": [{"formula": "Al2S3", "space_group": "I4_1/amd", "share_of_atoms": 0.714, "formation_energy_eV_per_atom": -1.244, "structure_is_from": "the Materials Project"}, {"formula": "CdS", "space_group": "P6_3mc", "share_of_atoms": 0.286, "formation_energy_eV_per_atom": -0.81, "structure_is_from": "the Materials Project"}], "energy_above_that_mixture_meV_per_atom": -41}, "measured": ["Measured at an unlisted temperature: a = 5.564 Å and c = 10.320 Å (Hahn et al., Zeitschrift für anorganische und allgemeine Chemie 279, 241, 1955; COD 1537364). The relaxed volume is 0.3% smaller. In the measured cell, the relaxed fractional coordinates put every atom within 0.18 Å of its measured place. One Cd atom's 4 nearest S in the measured crystal lie at a mean of 2.41 Å, and in the relaxed one the same atoms lie at a mean of 2.55 Å. One Al atom's 4 nearest S in the measured crystal lie at a mean of 2.36 Å, and in the relaxed one the same atoms lie at a mean of 2.26 Å. Either the calculation or the measurement may be at fault, since published coordinates are often much less sure than the cell.", "The measured optical gap is 3.94 eV, assuming a direct transition, at 85 K, from optical transmittance and reflectance, on a single crystal, taken here to be of the form with space group I-4 (Krauss et al., Crystal Research and Technology, 1997).", "The measured bulk modulus is 41.2 ± 1.6 GPa, at 300 K, by x-ray diffraction under pressure, on a powder (Sans et al., Journal of Physical Chemistry C, 2014).", "The measured highest Raman-active phonon that isn't an LO mode is 447 cm⁻¹, at room temperature, by Raman scattering, on a single crystal (Sans et al., Journal of Physical Chemistry C, 2014).", "Measured: band gap 4.2 eV (tetragonal, approximate).", "Measured: band gap 3.82 eV (single crystal, 295 K, transmittance and reflectance).", "Measured: density 3.06 g/cm³ (thiogallate).", "Measured: density 3.062 g/cm³ (tetragonal, calculated from X-ray cell).", "Measured: volume 22.82 Å³/atom (diffraction)."], "structure": {"cell": {"a": 5.597, "c": 10.163}, "sites": [["Cd", "2a", 0, 0, 0], ["Al", "2b", 0, 0, 0.5], ["Al", "2c", 0, 0.5, 0.25], ["S", "8g", 0.2361, 0.2202, 0.6339]], "relaxed_in": "r²SCAN", "before_relaxation": {"source": "a measured one from the Crystallography Open Database", "space_group": "I-4", "cell": {"a": 5.564, "c": 10.32}, "sites": [["Cd", "2a", 0, 0, 0], ["Al", "2b", 0, 0, 0.5], ["Al", "2c", 0, 0.5, 0.25], ["S", "8g", 0.24, 0.25, 0.63]]}}, "notes_on_the_results": {"notes": ["DFT reaches this structure both by itself and after a learned potential has taken the relaxation's first steps. No distortion of lower symmetry was looked for, except any that an order of spins or orbitals brings, so the crystal may be unstable against one.", "Through its 4 S, Cd shares corners with 8 Al. Through its 4 S, each Al shares corners with 4 Cd and 4 Al (Al–S–Al 114°).", "Another structure of this formula, one from the Materials Project in space group Fd-3m, lies 22 meV per atom above the crystal.", "The relaxed crystal is itself among the listed phases, one from the Materials Project, and the Materials Project or the COD lists a sample in its space group.", "No moments survive from a start with parallel spins.", "The band gap is indirect, from a point near k = (0.13, 0.55, 0) to Γ. The least direct gap lies at Γ. Here k is in the reciprocal axes of the conventional cell."]}, "run_times": {"relaxation_and_ground_state": ["r²SCAN single point, 3 runs (7 atoms): from 8 s to 9 s (both of those: 4×4×4 k-mesh, spin-polarised) on 4 vCPUs (AMD EPYC), summing to 25 s.", "r²SCAN relaxation, 2 runs (7 atoms): 8 s (36 k-points, 5 steps) and 9 s (4×4×4 k-mesh, 4 steps) on 4 vCPUs (AMD EPYC).", "r²SCAN single point with band energies, 3 runs (7 atoms, 4×4×4 k-mesh): from 6 s (bands at 15 k-points) to 11 s (bands at 81 k-points) on 4 vCPUs (AMD EPYC), summing to 24 s.", "Together these used 4.4 vCPU-minutes."]}}